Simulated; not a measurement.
{"formula": "CdZnSe2", "space_group": "Cm", "property": "point defect", "of": {"defect": "Se vacancy", "site": ["Se", "2a", 0.9295, 0, 0.3179]}, "method": {"name": "HSE06 supercell at one k-point, with the atoms held where r²SCAN+rVV10 left them after a search in PBEsol, and corrected for its size", "program": "VASP 6.6.1, with our DFT code for the band gap and the permittivities, and pydefect 0.10.1 for the correction", "known_error": "Seven anion vacancies' levels were 0.5 eV from measured ones on average."}, "notes": ["Only the nearest neighbours are listed, so longer bonds may be left out.", "The remaining notes are on the crystal's structure and ground state.", "The gap in r²SCAN+rVV10 is typically 20 to 30% too narrow, by our tests."], "caution": "Some of these results are doubtful; see the notes after them.", "structure": {"cell": {"a": 13.726, "b": 4.123, "c": 7.23, "beta": 99.62}, "sites": [["Cd", "2a", 0, 0, 0], ["Cd", "2a", 0.2438, 0, 0.7335], ["Zn", "2a", 0.4926, 0, 0.484], ["Zn", "2a", 0.7485, 0, 0.2447], ["Se", "2a", 0.1949, 0, 0.0709], ["Se", "2a", 0.4381, 0, 0.7878], ["Se", "2a", 0.6731, 0, 0.5285], ["Se", "2a", 0.9295, 0, 0.3179]], "relaxed_in": "r²SCAN+rVV10", "starting_structure": "a calculated one from the Alexandria database"}, "values": {"host_band_gap_eV": 1.85, "stable_charges": [2, 0], "further_charges_may_be_stable": true, "transition_levels": [{"charges": "+2/0", "above_valence_band_eV": 1.27, "below_conduction_band_eV": 0.58}]}, "ground_state": {"method": "r²SCAN+rVV10", "program": "our DFT code", "energy_above_hull_meV_per_atom": 10, "magnetic_order": "none"}, "notes_on_the_results": {"notes": ["Charges from +2 to 0 were calculated, in a supercell of 48 atoms whose images lie 11.0 Å apart. There, at one mean-value k-point, away from Γ, VASP relaxed nine defect structures with PBEsol, and then, with r²SCAN+rVV10, the best at each charge that the defect held. A relaxation stops, often at its first step in the second functional, once it is predicted to gain under 4 meV more in the first or 8 meV in the second, and that gain is counted. One that runs out of steps may have up to 50 meV left. The size correction (after Kumagai and Oba) uses a static permittivity of 9.7 to 9.8 by axis. Of three sites it is on the one that is lowest at a charge of +2, by 0.02 and 0.02 eV in PBEsol. Its other charges were started only there, and on another site its levels may differ. Of the four sites that Se has, only three were calculated.", "VASP then ran HSE06 on three of the defect's structures and on the perfect cell, with the atoms held. Those are the states that were stable in r²SCAN or might become so, and the hybrid hasn't tested any other charge. The valence-band top is the perfect cell's highest level, moved by r²SCAN's step from its k-point to the true top, and the gap of 1.8 eV is HSE06's by our DFT code.", "As the Fermi level rises through the gap, the defect's charge seems to go from +2 to 0. (+2/0) lies 1.27 eV above the valence-band top and 0.58 eV below the conduction-band bottom. It takes more than one electron at once (negative U), and there the charge +1 lies 0.39 eV higher. No negative state was found to be stable in the gap.", "Counting from the valence-band top, the study from r²SCAN+rVV10's energies, in the same gap, has (+2/0) at 1.09 eV.", "At a charge of +2, its 3 nearest Zn (at first 2.46 Å away) move about 0.65 Å outwards, and its nearest Cd (at first 2.64 Å away) moves about 0.65 Å outwards. At a charge of 0, one Cd atom nearby moves 1.0 Å towards the site, and then has 1 Zn at 2.66 Å and 3 Se at 2.84 to 2.96 Å.", "No run was made at a negative charge, since the search stops where PBEsol shows no level of the defect's own for more electrons, so such a state isn't ruled out.", "The study in r²SCAN has these doubts, which the hybrid hasn't tested. A separate search, for the crystal's doping limits, found this defect lower, with a formation energy at the valence-band top of 3.63 eV at a charge of −1, though perhaps on another site. So a stable charge or a level may be missing or wrong here.", "The remaining notes are on the crystal's structure and ground state.", "Another structure of this formula, one built by analogy in space group I-42d, lies 5 meV per atom below the crystal."]}, "run_times": {"this_property": ["Our DFT code, r²SCAN single point, 2 runs (8 atoms): 9 s (48 k-points) and 24 s (200 k-points) on 4 vCPUs (AMD EPYC).", "Our DFT code, r²SCAN single point with band energies, 3 runs (8 atoms): from 8 s (48 k-points, bands at 5 k-points) to 26 s (48 k-points, bands at 108 k-points) on 4 vCPUs (AMD EPYC), summing to 51 s.", "Our DFT code, HSE06 single point (8 atoms, 80 k-points): 1.8 min on 16 vCPUs (AMD EPYC).", "Our DFT code, r²SCAN DFPT Γ-point phonons, permittivity and Born charges with their ground state (8 atoms, 128 k-points, 363-point k-mesh for the density and further k-points of its own for the field's response): 2.2 min on 16 vCPUs (AMD EPYC).", "pydefect, finite-size charge corrections, 10 runs: 2 to 3 s each on 4 vCPUs, summing to 25 s.", "Its runs, timed or not, include those on the perfect crystal, and the semilocal search for the defect's structures."]}}